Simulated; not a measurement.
{"formula": "SrOs2F11", "space_group": "I4/mcm", "property": "Mössbauer parameters", "of": {"nucleus": "189Os"}, "method": {"name": "r²SCAN", "program": "dft", "known_error": "These runs use the DFT code's usual PAW data, as the ground state did."}, "notes": ["The parameters are for atoms at rest. Velocities are for the γ ray of 36.2 keV. The coupling is eQVzz, for the ground level's tabulated quadrupole moment Q of +860 mb (Stone, IAEA, INDC(NDS)-0833, 2021).", "The hyperfine field rests on the calculated magnetic order, leaves out its orbital and dipolar parts, which can be as large, and isn't given as a value. It has hardly been tested at this nucleus, and may be several times off.", "The isomer shift is against a source of ¹⁸⁹Ir, from the density at the nucleus by a straight line that is fitted to the measured shifts of 5 sites. So few sites, none of them in an alloy, make the known error itself unsure, and three of them are complex ions, which we calculated in salts of our own choice. We haven't compared this nucleus's calculated couplings with measured ones.", "Spin–orbit coupling is left out, which can move the gradients at and beside Os. In our tests it moved some heavy elements' by next to nothing, and Bi's in Bi₂Se₃ by over half.", "The gradients are those of the magnetic state, whose order, uneven filling of the orbitals or slight distortion can give a site a gradient or an asymmetry that the structure's symmetry forbids.", "The gradient at Os depends on how its open d shell is filled, which spin–orbit coupling, left out here, can change. In our tests on four salts of Fe with nearly degenerate d orbitals, the splittings were mostly 1.6 to 3 times too large.", "Where the asymmetry is near 1, the signs and Vzz's axis say little.", "The remaining notes are on the crystal's structure and ground state.", "The magnetic orders were compared without spin–orbit coupling, which is strong on Os, and can change which is lowest.", "r²SCAN can choose the wrong magnetic order, or give one to a crystal that really has none."], "caution": "The crystal's structure or ground state is in some doubt; see the notes after the results.", "values": {"sites": {"Os": {"isomer_shift_mm_per_s": 1.01, "quadrupole_coupling_mm_per_s": -12.62, "Vzz_1e21_V_per_m2": -17.7, "asymmetry": 0.96, "Vzz_axis": "at right angles to c", "contact_hyperfine_field_T": null}}}, "structure": {"cell": {"a": 8.989, "c": 10.792}, "sites": [["Sr", "4a", 0, 0, 0.25], ["Os", "8h", 0.1585, 0.6585, 0], ["F", "4d", 0, 0.5, 0], ["F", "8h", 0.304, 0.804, 0], ["F", "32m", 0.0573, 0.2326, 0.3731]], "relaxed_in": "r²SCAN", "starting_structure": "a guess, made by putting other elements into another crystal's structure, and relaxing or resizing it with learned potentials"}, "ground_state": {"method": "r²SCAN", "program": "dft", "energy_above_hull_meV_per_atom": 0, "magnetic_order": "ferromagnetic", "kind_of_order_is_decided_in_this_method": false}, "notes_on_the_results": {"notes": ["At Os the calculation gives a contact hyperfine field of −113.5 T, counted as positive along the crystal's net spin moment.", "By Löwdin's projections in the DFT code, Os's d orbitals hold 5.51 electrons, and dxy + dx²−y² − (dxz + dyz)/2 − dz² is −0.19, with z along the axis of Vzz. These counts move charge from anions to cations, so they compare only between sites with like neighbours, and to about 0.03 electron. A positive imbalance makes Vzz more positive, but uneven p orbitals, which aren't counted, often outweigh it.", "The remaining notes are on the crystal's structure and ground state.", "The magnetic order is undecided, since the lowest states are too close to rank with confidence.", "Without a U, the gap in r²SCAN of a compound with moments on an open d shell can be several times too narrow."]}, "run_times": {"this_property": ["r²SCAN single point with electric field gradients (28 atoms, 108 k-points, spin-polarised): 3.7 min on 4 vCPUs (Intel Xeon).", "r²SCAN single point (28 atoms, 108 k-points, spin-polarised): 24 s on 16 vCPUs (Intel Xeon).", "Together these used 21 vCPU-minutes."]}}